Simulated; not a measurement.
{"formula": "YCu2Sb2", "space_group": "Cmcm", "property": "orbital make-up of the electronic states", "method": {"name": "r²SCAN, with Löwdin's projections of the states", "program": "our DFT code", "known_error": "In our tests on 61 crystals, our DFT code and VASP agreed within 0.05 eV on a centre and 1 point on a share nine times in ten, but another choice of orbitals often changes a share by 10 to 60% of itself, and typically moves a centre by 0.1 eV, or by 0.3 for an early metal's d and 0.7 for a metal's p."}, "notes": ["Our DFT code projects the states on free atoms' orbitals, made orthogonal by Löwdin's method, and our own script averages over energy, so counts and shares are approximate.", "A shell's centre is the mean energy of the middle 80% of its filled states, over all its element's atoms, and its marks are the means around their 10% and 90% points. Its count includes its share of the bonds, so a formally empty shell has one too.", "Energies are from the Fermi level, and states are counted down to −12 eV, or −17 for Y 4d, Sb 5s and Sb 5p. A shell may have gaps between its marks, so its centre is a mean and needn't be a level. Weight in a distant band can pull a mark far out, and the centre too.", "Densities of states are of both spins, and are converged to about 5%, except beside narrow peaks and in dips. Those at the Fermi level are averaged over about 0.1 eV, so beside a steep edge they take in its tail.", "The rest of the states lies in shells that aren't named, such as most elements' outer s, or in no orbital, as between the atoms. Most metals' empty p shells aren't projected on, so their neighbours' counts and shares take in part of that weight.", "The d shell of Y is wide enough to take in part of the neighbours' states, so its weight in the filled states and at the Fermi level can be too high.", "These states are calculated without spin–orbit coupling, which would split Sb 5p."], "values": {"filled_shells": {"Y 4d": {"electrons_per_atom": 2.2, "centre_eV": -2.82, "lower_mark_eV": null, "upper_mark_eV": -0.6}, "Cu 3d": {"electrons_per_atom": 9.8, "centre_eV": -3.11, "lower_mark_eV": -4.3, "upper_mark_eV": -2.0}, "Sb 5s": {"electrons_per_atom": 1.6, "centre_eV": -9.77, "lower_mark_eV": -11.5, "upper_mark_eV": -4.6}, "Sb 5p": {"electrons_per_atom": 3.6, "centre_eV": -3.37, "lower_mark_eV": -6.4, "upper_mark_eV": -1.0}}, "states_at_the_fermi_level_per_eV_per_atom": 0.23, "mean_states_per_eV_per_atom_in_ranges_from_the_fermi_level": {"−1.5 to 0 eV": 0.41, "−0.3 to 0 eV": 0.27, "0 to 0.3 eV": 0.23, "0 to 1.5 eV": 0.23}, "shares_at_the_fermi_level_percent": {"Sb 5p": 37, "Y 4d": 26, "Cu 3d": 11, "Sb 5s": 4, "the rest": 21}, "states_at_the_fermi_level_per_eV_per_atom_of_its_element": {"Y 4d": 0.31, "Cu 3d": 0.064, "Sb 5s": 0.026, "Sb 5p": 0.22}}, "structure": {"cell": {"a": 4.296, "b": 22.381, "c": 4.281}, "sites": [["Y", "4c", 0, 0.1406, 0.25], ["Cu", "4c", 0, 0.5291, 0.25], ["Cu", "4c", 0, 0.9714, 0.25], ["Sb", "4c", 0, 0.4023, 0.25], ["Sb", "4c", 0, 0.7499, 0.25]], "relaxed_in": "r²SCAN", "starting_structure": "a calculated one from the Alexandria database"}, "ground_state": {"method": "r²SCAN", "program": "our DFT code", "energy_above_hull_meV_per_atom": 35, "magnetic_order": "none"}, "notes_on_the_results": {"notes": ["Part of Y 4d lies far down, among the s bands, which pull its lower mark down to −8.3 eV, so that isn't given as a value.", "Within 1.5 eV of the Fermi level the density of states, per eV and atom and averaged over about 0.1 eV, is highest (0.66) at the lower end of that range. Within 1.5 eV of the Fermi level it is lowest (0.20) at +1.30 eV."]}, "run_times": {"this_property": ["Our DFT code, r²SCAN single point with density of states (10 atoms, 648 k-points, 3,840-point k-mesh for the density of states): 61 s on 16 vCPUs (AMD EPYC)."]}}